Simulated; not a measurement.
{"material": "amorphous Al₂O₃", "defect": "interstitial Co", "method": "These results are calculated by density functional theory, in the hybrid HSE06 unless a key names another functional. The film is modelled by 6 periodic cells, with no surface, which were chosen from 8 for a low energy and a wide gap. First the learned potential PET-MAD-S 1.6 quenched them from the melt at about 60 K/ps, with springs to keep hot anions from pairing. r²SCAN then aged each by keeping whichever of over 100 local disturbances lowered it, and r²SCAN+rVV10 relaxed it to zero stress. Plain r²SCAN then relaxed its atoms once more. Each site is a random hollow of a cell. The film only relaxes about the defect, and isn't melted or annealed with it, so an impurity that was there during growth may be bonded otherwise. The search can move the defect by a bond or more, and to another place at each charge. Our plane-wave PAW DFT code relaxed each charge at fixed volume and spin, first in r²SCAN (500 eV) from distorted starts and from the neighbouring charges' structures, and then in HSE06 (450 eV) from the best of those, at the k-point (¼, ¼, ¼), with Γ too for the band edges. Spin–orbit coupling and zero-point motion are left out. Charged cells have Kumagai and Oba's correction, and vertical levels that of Gake et al., both in our own code, with the film's dielectric constants from perturbation theory in r²SCAN, at Γ in one to three of its cells.", "known_error": "In our tests, mostly on vacancies, H and main-group guests in oxides and nitrides, a site's thermodynamic level in HSE06 moved by 0.05 eV in VASP at the same structures (root mean square), by 0.2 in a cell four times as large, and by 0.2 with 60% more starts, which moved a mean of six sites by 0.1. Most hardly moved, and a few by 1 eV or more. Those starts moved HSE06's vertical levels by 0.4 eV, and formation energies in both HSE06 and r²SCAN by 0.2, apart from two sites in Si₃N₄. Where we compared them, HSE06's gaps of such cells lay from about 1.5 eV under measured ones (SiO₂ and AlN) to about 1 over (Nb₂O₅), so whether a level near an edge is in a real film's gap isn't settled.", "check_against_measurements": "In HSE06, eleven vertical levels in amorphous oxides were 0.9 eV from measured absorption, photoemission and detrapping energies (root mean square), which misses our bar of 0.6, though an absorption also has the attraction that these leave out. The error in a change was 1.2 eV, against 2.1 for predicting none. HSE06's thermodynamic levels in two silicate glasses failed against redox potentials in melts: under 80% of pairs were in order, and changes were worse than predicting none. A melt compensates each charge and these cells don't, and the errors follow the defect's charge, by about 1 eV for each unit.", "definitions": "A level is the Fermi level at which two relaxed charges are equal in energy, whatever barrier lies between them. A vertical level keeps the atoms of its first charge, and has no attraction between electron and hole. Each method's edges are its own highest filled and lowest empty levels of the same cell with nothing added. They can be tail states, and they and the film's own traps can lie on the miscoordinated atoms that a fast quench leaves. U is the level at which a charge gains an electron less that at which it loses one. It is given only at sites where every carrier is on or beside the defect, and the spin on the Co changes in both steps with no bond between anions made or broken, so its mean needn't be the difference of the mean levels. A carrier counts as spread if under about half of it lies in a sphere of 15 atoms' volume. So small a cell can't hold a shallow, hydrogen-like state. A state with no unpaired electron is spin-restricted. Each method has its own state of each charge, which is the lowest that it found, except that one with a spread carrier has to be 0.7 eV lower to count, and one with a carrier trapped elsewhere 0.5 eV. Charges that weren't tried can be lower, as the film itself can trap further carriers. A bond is any contact within 0.45 Å of the covalent radii's sum that no third atom bridges at over 80°. Formation energies have the Fermi level at the method's own valence edge, and exchange atoms with fcc Co. They leave out what the glass itself gained, where undoing the defect shows a gain. If the Co held all the change, its formal valence would be the charge.", "charges_tried": ["+3", "+2", "+1", "0"], "charges_left_out_as_too_large_for_the_cell": ["+4"], "sites": 6, "levels": [{"charges": "+3/+2", "above_valence_edge_in_hse06_ev": {"mean": -0.1, "standard_deviation": 0.31, "sites": 6}, "below_conduction_edge_in_hse06_ev": {"mean": 5.56, "standard_deviation": 0.33, "sites": 6}, "above_valence_edge_by_site_in_hse06_ev": [-0.29, 0.15, 0.27, -0.48, 0.1, -0.35], "above_valence_edge_in_r2scan_ev": {"mean": -0.5, "standard_deviation": 0.28, "sites": 6}, "notes_on_hse06": ["At 3 of the 6 sites it lies below the valence edge, so charge +3 is at best metastable."]}, {"charges": "+2/+1", "above_valence_edge_in_hse06_ev": {"mean": 2.99, "standard_deviation": 0.31, "sites": 6}, "below_conduction_edge_in_hse06_ev": {"mean": 2.47, "standard_deviation": 0.41, "sites": 6}, "above_valence_edge_by_site_in_hse06_ev": [2.72, 2.64, 3.35, 2.86, 3.37, 3.02], "above_valence_edge_in_r2scan_ev": {"mean": 1.9, "standard_deviation": 0.27, "sites": 6}}, {"charges": "+1/0", "above_valence_edge_in_hse06_ev": {"mean": 4.57, "standard_deviation": 0.22, "sites": 6}, "below_conduction_edge_in_hse06_ev": {"mean": 0.89, "standard_deviation": 0.2, "sites": 6}, "above_valence_edge_by_site_in_hse06_ev": [4.86, 4.63, 4.44, 4.52, 4.23, 4.72], "above_valence_edge_in_r2scan_ev": {"mean": 3.52, "standard_deviation": 0.27, "sites": 6}}], "vertical_levels": [{"from_charge": "+3", "to_charge": "+2", "above_valence_edge_in_hse06_ev": {"mean": 1.33, "standard_deviation": 0.36, "sites": 6}, "below_conduction_edge_in_hse06_ev": {"mean": 4.14, "standard_deviation": 0.33, "sites": 6}, "above_valence_edge_by_site_in_hse06_ev": [1.07, 1.84, 1.67, 1.15, 1.29, 0.93]}, {"from_charge": "+2", "to_charge": "+3", "above_valence_edge_in_hse06_ev": {"mean": -1.16, "standard_deviation": 0.07, "sites": 2}, "below_conduction_edge_in_hse06_ev": {"mean": 6.58, "standard_deviation": 0.22, "sites": 2}, "above_valence_edge_by_site_in_hse06_ev": [null, null, -1.21, null, -1.11, null], "notes_on_hse06": ["At 4 of the 6 sites there is no value, as a carrier lay away from the defect, the orbital nearest the gap wasn't the defect's, the changed state wasn't found on it, or a calculation failed. The mean leaves such sites out.", "At 2 of the 6 sites it lies within the valence band."]}, {"from_charge": "+2", "to_charge": "+1", "above_valence_edge_in_hse06_ev": {"mean": 4.34, "standard_deviation": 0.37, "sites": 6}, "below_conduction_edge_in_hse06_ev": {"mean": 1.12, "standard_deviation": 0.47, "sites": 6}, "above_valence_edge_by_site_in_hse06_ev": [3.96, 4.0, 4.76, 4.16, 4.79, 4.39]}, {"from_charge": "+1", "to_charge": "+2", "above_valence_edge_in_hse06_ev": {"mean": 1.4, "standard_deviation": 0.23, "sites": 6}, "below_conduction_edge_in_hse06_ev": {"mean": 4.06, "standard_deviation": 0.33, "sites": 6}, "above_valence_edge_by_site_in_hse06_ev": [1.18, 1.15, 1.55, 1.52, 1.72, 1.3]}, {"from_charge": "0", "to_charge": "+1", "above_valence_edge_in_hse06_ev": {"mean": 2.8, "standard_deviation": 0.48, "sites": 6}, "below_conduction_edge_in_hse06_ev": {"mean": 2.66, "standard_deviation": 0.44, "sites": 6}, "above_valence_edge_by_site_in_hse06_ev": [3.29, 2.96, 2.53, 2.86, 1.99, 3.2]}], "u_by_charge_in_hse06_ev": {"+2": {"mean": 3.09, "standard_deviation": 0.33, "sites": 6}, "+1": {"mean": 1.58, "standard_deviation": 0.5, "sites": 6}}, "states_in_hse06": [{"charge": "+3", "sites_by_where_its_carriers_lie": {"on or beside the defect": 6}, "sites_where_it_is_the_lowest_of_the_charges_tried_somewhere_in_the_gap": 3, "sites_by_unpaired_electrons": {"4": 5, "2": 1}, "sites_by_element_with_most_spin": {"Co": 6}, "spin_on_the_added_Co_where_the_state_has_unpaired_electrons": {"mean": 2.94, "standard_deviation": 0.52, "sites": 6}, "bonds_of_the_added_Co": {"O": {"mean_number": 5.0, "mean_length_angstrom": 1.98}}, "formation_energy_in_r2scan_ev": {"mean": -1.23, "standard_deviation": 0.71, "sites": 6}}, {"charge": "+2", "sites_by_where_its_carriers_lie": {"on or beside the defect": 6}, "sites_where_it_is_the_lowest_of_the_charges_tried_somewhere_in_the_gap": 6, "sites_by_unpaired_electrons": {"3": 6}, "sites_by_element_with_most_spin": {"Co": 6}, "spin_on_the_added_Co_where_the_state_has_unpaired_electrons": {"mean": 2.71, "standard_deviation": 0.01, "sites": 6}, "bonds_of_the_added_Co": {"O": {"mean_number": 4.8, "mean_length_angstrom": 2.07}}, "formation_energy_in_r2scan_ev": {"mean": -1.73, "standard_deviation": 0.53, "sites": 6}}, {"charge": "+1", "sites_by_where_its_carriers_lie": {"on or beside the defect": 6}, "sites_where_it_is_the_lowest_of_the_charges_tried_somewhere_in_the_gap": 6, "sites_by_unpaired_electrons": {"2": 6}, "sites_by_element_with_most_spin": {"Co": 6}, "spin_on_the_added_Co_where_the_state_has_unpaired_electrons": {"mean": 1.95, "standard_deviation": 0.03, "sites": 6}, "bonds_of_the_added_Co": {"O": {"mean_number": 3.8, "mean_length_angstrom": 2.12}, "Al": {"mean_number": 0.5, "mean_length_angstrom": 2.54}}, "formation_energy_in_r2scan_ev": {"mean": 0.17, "standard_deviation": 0.35, "sites": 6}}, {"charge": "0", "sites_by_where_its_carriers_lie": {"on or beside the defect": 6}, "sites_where_it_is_the_lowest_of_the_charges_tried_somewhere_in_the_gap": 6, "sites_by_unpaired_electrons": {"1": 4, "3": 2}, "sites_by_element_with_most_spin": {"Co": 6}, "spin_on_the_added_Co_where_the_state_has_unpaired_electrons": {"mean": 1.73, "standard_deviation": 0.51, "sites": 6}, "bonds_of_the_added_Co": {"O": {"mean_number": 2.5, "mean_length_angstrom": 2.04}, "Al": {"mean_number": 1.2, "mean_length_angstrom": 2.46}}, "formation_energy_in_r2scan_ev": {"mean": 3.69, "standard_deviation": 0.48, "sites": 6}}], "film": {"cells": 6, "atoms_in_a_cell": {"Al": 44, "O": 66}, "atoms_of_all_its_cells_by_number_of_bonds_in_r2scan": {"Al": {"4": 123, "5": 122, "6": 19}, "O": {"2": 13, "3": 342, "4": 41}}, "density_in_r2scan_rvv10_g_per_cm3": 3.18, "static_dielectric_constant_in_r2scan": 7.95, "electronic_dielectric_constant_in_r2scan": 2.79, "gap_in_hse06_ev": 5.46, "gap_in_r2scan_ev": 4.36, "cells_found_to_trap_one_hole_stably_with_nothing_added_in_hse06": "6 of 6", "level_of_that_hole_above_valence_edge_in_hse06_ev": {"mean": 0.62, "standard_deviation": 0.25, "sites": 6}, "cells_found_to_trap_one_electron_stably_with_nothing_added_in_hse06": "0 of 6"}, "run_times": ["a batch of r²SCAN relaxations in our DFT code, 153 runs (110 to 111 atoms): 11 to 956 s each on 16 vCPUs (AMD EPYC).", "a batch of r²SCAN single points in our DFT code, 6 runs (110 atoms): 9 to 12 s each on 16 vCPUs (AMD EPYC).", "a batch of HSE06 relaxations in our DFT code, 38 runs (110 to 111 atoms): 38 to 973 s each on 16 vCPUs (AMD EPYC).", "a batch of HSE06 single points in our DFT code, 12 runs (110 to 111 atoms): 19 to 994 s each on 16 vCPUs (AMD EPYC)."]}